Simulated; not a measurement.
{"formula": "Sr2Rh", "space_group": "Fm-3m", "property": "surface energy and work function", "of": {"face": "(1 0 0)", "termination": "half a plane of Sr, with Rh at 1.82 Å beneath it as cut"}, "method": {"name": "r²SCAN on a slab", "program": "dft"}, "notes": ["The cut leaves half of one plane on each side, and a face that ends in a whole plane can have very different values.", "The cut breaks 22.6 Sr–Sr (3.64 Å) and 15.1 Sr–Rh (3.16 Å) bonds per nm², for the two new faces together.", "The slab is bare and stoichiometric. A learned potential (PET-OMat) chose its cut and starting positions, from which r²SCAN relaxed it, with its middle held.", "The remaining notes are on the crystal's structure and ground state.", "A real form can lie above another if it is made at high pressure or temperature. DFT can also misrank two forms, as r²SCAN puts rutile above anatase, and hcp Co above bcc."], "caution": "Some of these results are doubtful; see the notes after them.", "structure": {"cell": {"a": 7.287}, "sites": [["Sr", "8c", 0.25, 0.25, 0.25], ["Rh", "4a", 0, 0, 0]], "relaxed_in": "r²SCAN", "starting_structure": "a calculated one from the Materials Project", "slab": {"atoms": 12, "thickness_A": 14.6, "surface_cell": {"a": 5.15, "b": 5.15, "gamma": 90.0}}}, "values": {"surface_energy_J_per_m2": null, "work_function_eV": null}, "ground_state": {"method": "r²SCAN", "program": "dft", "energy_above_hull_meV_per_atom": 94, "magnetic_order": "none"}, "notes_on_the_results": {"notes": ["More than 3.5 Å below the face, neighbouring atoms move 0.5 Å against each other as the slab relaxes, so it may no longer be a piece of this crystal. So its figures are unreliable, and none is given as a value.", "The remaining notes are on the crystal's structure and ground state.", "Another structure of this formula, one from Alexandria in space group Pnma, lies 29 meV per atom below the crystal."], "on_the_method": {"known_error": "None applies, since it gives no value."}}, "run_times": {"this_property": ["The learned potential PET-OMat, first guess at the structure, which DFT may not use (3 atoms): 8 s on 4 vCPUs (AMD EPYC).", "The learned potential PET-OMat, screening and relaxations of candidate slabs, 3 runs (at most 112 atoms): from 35 s (1 face) to 4.8 min (8 faces) on 16 vCPUs, summing to 6.1 min.", "r²SCAN relaxation in a fixed cell (12 atoms, 49 k-points, cell with vacuum, 4 steps): 15 s on 4 vCPUs (Intel Xeon 6975P-C).", "r²SCAN relaxation in a fixed cell, 4 runs (cell with vacuum): from 23 s (24 atoms, 25 k-points, 4 steps) to 58 s (36 atoms, 21 k-points, 5 steps) on 16 vCPUs (Intel Xeon), summing to 2.1 min.", "r²SCAN single point, 6 runs: from 21 s (3 atoms, 1,936 k-points) to 4.4 min (6 atoms, 1,144 k-points) on 4 vCPUs (Intel Xeon), summing to 8.0 min.", "r²SCAN single point, 4 runs (cell with vacuum): from 17 s (12 atoms, 121 k-points) to 74 s (36 atoms, 44 k-points) on 16 vCPUs (Intel Xeon), summing to 2.3 min.", "Together these used 3.4 vCPU-hours.", "These runs were for 5 cuts of its faces together."]}}